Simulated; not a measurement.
{"formula": "NiCu3", "space_group": "Pm-3m", "property": "relaxed structure and formation energy", "method": {"name": "r²SCAN", "program": "dft", "known_error": "On alloys and other crystals with few anions or none in our tests, it missed measured formation enthalpies by 0.05 eV per atom and volumes by 1.5% on average. Its competing phases and elements may have used one too. Put on one zero, their energies agreed within 0.13 meV per atom in nine of ten, but about one magnetic run in fifty ended in another state."}, "notes": ["A learned potential took the relaxation's first steps, and DFT finished it. No distortion of lower symmetry was looked for, except any that an order of spins or orbitals brings, so the crystal may be unstable against one.", "The hull is built from a list of measured and predicted phases of these elements, in the same method. Most of those were relaxed by a learned potential and then loosely by DFT, which in a few left the potential's cell as it was.", "In our tests the cohesive energies of 22 transition metals missed by 0.4 eV per atom on average, and a compound carries its elements' errors in proportion.", "The states at the Fermi level are averaged over about 0.1 eV.", "The formation energy is relative to ferromagnetic fcc Ni and fcc Cu."], "caution": "Some of these results are doubtful; see the notes after them.", "values": {"formation_energy_eV_per_atom": 0.032, "energy_above_hull_meV_per_atom": 32, "cohesive_energy_eV_per_atom": 4.05, "band_gap_eV": 0.0, "states_at_fermi_level_per_eV_per_atom": 0.47, "unenhanced_sommerfeld_coefficient_mJ_per_K2_per_mol_of_atoms": 1.12, "density_g_per_cm3": 9.3, "volume_Å3_per_atom": 11.13, "magnetic_order": "none", "dimensions_of_bonding": 3, "is_polar": false, "nearest_neighbours_Å": {"Ni–Cu": 2.51}, "neighbours": {"Ni": "12 Cu at 2.51 Å [cuboctahedron]", "Cu": "4 Ni at 2.51 Å and 8 Cu at 2.51 Å [cuboctahedron]"}, "shortest_distances_of_other_pairs_Å": {"Ni–Ni": 3.54}, "lowest_mixture_of_other_formulas": [{"formula": "Cu", "share_of_atoms": 0.75}, {"formula": "Ni", "share_of_atoms": 0.25}], "energy_above_that_mixture_meV_per_atom": 32}, "measured": ["Measured on Cu0.75Ni0.25 (alloy, Fm-3m): band gap 0 eV (metallic, no gap)."], "structure": {"cell": {"a": 3.544}, "sites": [["Ni", "1a", 0, 0, 0], ["Cu", "3c", 0, 0.5, 0.5]], "relaxed_in": "r²SCAN", "before_relaxation": {"source": "an ordered model of a disordered alloy, made by putting other elements into a structure from the Materials Project or the Crystallography Open Database and relaxing it with the learned potential PET-OMat", "space_group": "Pm-3m", "cell": {"a": 3.58}, "sites": [["Ni", "1a", 0, 0, 0], ["Cu", "3c", 0, 0.5, 0.5]]}}, "notes_on_the_results": {"notes": ["Another structure of this formula, one built by analogy with a form of PdCu₃, in space group P4/mmm, lies 6 meV per atom below the crystal. That structure has a formation energy of 0.025 eV per atom and 11.1 Å³ per atom, and is listed with 28 atoms in its primitive cell. On its own mesh of k-points, that structure's gap is zero in r²SCAN.", "The relaxed crystal is itself among the listed phases, one built by analogy.", "No lower state came from starting with parallel or opposed spins."]}, "run_times": {"relaxation_and_ground_state": ["The learned potential PET-OMat, first guess at the structure, which DFT may not use (4 atoms): 9 s on 4 vCPUs (AMD EPYC).", "r²SCAN single point, 9 runs: from 3 s (4 atoms, 686 k-points, light settings) to 13 s (8 atoms, 432 k-points, spin-polarised, light settings) on 4 vCPUs, summing to 70 s.", "r²SCAN relaxation, 2 runs (4 atoms): 14 s (4,394 k-points, 5 steps) and 15 s (864 k-points, 6 steps) on 4 vCPUs.", "r²SCAN single point with band energies (4 atoms, 11×11×11 k-mesh, bands at 176 k-points): 8 s on 4 vCPUs (Intel Xeon Platinum 8259CL).", "Together these used 7.7 vCPU-minutes."]}}